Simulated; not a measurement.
{"formula": "Ba3ZnPtO6", "space_group": "R-3c", "property": "refractive index and optical absorption", "method": {"name": "r²SCAN by independent particles, moved to HSE06's gap, without excitons, local fields, phonons or spin–orbit coupling", "program": "dft", "known_error": "In our tests on 54 crystals with direct gaps over 1.2 eV, it missed the refractive index measured below the gap by 3% on average, while Abbe numbers were about a quarter too high, and absorption near the edge was often only half the measured."}, "notes": ["If p, d or f levels of Pt form a band edge, spin–orbit coupling mixes them, which can brighten a weak or forbidden transition, though not one that parity forbids.", "If this gap lies between the filled and the empty d levels of Pt, excitations within that shell can absorb light far below it.", "The onsets share the error of HSE06's gap. We have no test on such crystals, and in our tests on nine compounds of Pd, Pt or Ir without moments, none an oxide, fluoride or chloride, HSE06 missed the measured gap by 0.3 eV on average, either way.", "Coordinates of k are in the reciprocal axes of the conventional cell.", "The remaining notes are on the crystal's structure and ground state.", "In our tests on compounds of Rh, Ir, Pd, Pt or Au with oxygen or a halogen, the gap in r²SCAN was typically 30 to 50% narrower than HSE06's, which may itself be too wide.", "With spin–orbit coupling a gap in r²SCAN is usually too narrow, so it needn't be nearer the real one than the gap without."], "caution": "Some of these results are doubtful; see the notes after them.", "structure": {"cell": {"a": 10.118, "c": 11.49}, "sites": [["Ba", "18e", 0.3621, 0, 0.25], ["Zn", "6a", 0, 0, 0.25], ["Pt", "6b", 0, 0, 0], ["O", "36f", 0.0161, 0.1619, 0.3856]], "relaxed_in": "r²SCAN", "starting_structure": "a guess, made by putting other elements into another crystal's structure, and relaxing or resizing it with learned potentials"}, "values": {"refractive_index_at_long_wavelengths": 2.11, "electronic_permittivity": 4.45, "refractive_index_at_589_nm": 2.16, "refractive_index_at_589_nm_by_polarisation": {"across c": 2.13, "along c": 2.23}, "birefringence_at_long_wavelengths": 0.091, "birefringence_at_589_nm": 0.103, "abbe_number": 29, "onset_of_direct_absorption_at_1_per_μm_eV": 4.44, "onset_above_band_gap_eV": 0.12, "onset_of_direct_absorption_at_10_per_μm_eV": 5.4, "direct_absorption_at_589_nm_per_μm": 0, "efficiency_of_an_ideal_solar_cell_0.5_μm_thick_by_direct_absorption_percent": 0.0}, "ground_state": {"method": "r²SCAN", "program": "dft", "energy_above_hull_meV_per_atom": 0, "magnetic_order": "none"}, "notes_on_the_results": {"notes": ["Every transition is moved up by 1.31 eV, which makes the least direct gap 4.39 eV, as in HSE06. The band gap in HSE06 is 4.32 eV, and without phonons nothing is absorbed between the two.", "The transition across r²SCAN's least direct gap, at the zone-boundary point k = (0.5, 0.5, 0), is forbidden or nearly so: its Kane energy 2|p|²/m is under 0.01 eV. The first transition at that point whose mean Kane energy is 1 eV or more lies 1.89 eV higher.", "The polarisations' onsets lie close together: their spread, from where one reaches 1 per μm to where all do, is 0.01 eV.", "Up to 11 eV, the mean ε₂, smoothed, has peaks of 0.78 at 4.9 eV, 5.4 at 6.0 eV, 12 at 7.3 eV and 4.3 at 8.2 eV.", "Spin–orbit coupling, which is left out, narrows the least direct gap by 0.13 eV, and may move the onsets by as much."]}, "run_times": {"this_property": ["HSE06 single point with band energies (22 atoms, 3×3×3 k-mesh, bands at 3 k-points): 29 s on 16 vCPUs (AMD EPYC).", "r²SCAN single point with independent-particle optics, 2 runs (22 atoms, 54 k-points): 26 s (1 k-point for the optics, 76 empty bands) and 21 min (111 empty bands) on 4 vCPUs (AMD EPYC).", "Together these used 94 vCPU-minutes."]}}